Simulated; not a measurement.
{"series": "Scattering at the faces of Ru (hcp), with a quarter of a further layer, on random sites", "what_changes": "the face", "about": "These values are gathered from the members' own records, and the series may have further members that aren't given here. A pair of members is compared in the methods that have both. The methods disagree on it if two put it in opposite orders, each by more than any stated margin, and it's otherwise too close to tell if one is within that margin. Signs are counted likewise. A percentage is null where the mean size is within the margin. Agreement between methods doesn't show that they're right.", "quantities": [{"quantity": "drift_lost", "methods_and_checks": ["Plane-wave PAW DFT in the DFT code gave the probabilities with which the face reflects each Bloch state at the Fermi level of a half-infinite crystal into each other one. Boltzmann's equation then gave what that costs a current along the face, with the crystal's own band velocities and one mean free path for all states. Nothing is fitted. Structures were relaxed in r²SCAN (with rVV10 under a sheet), in cells about 1 nm wide, but for steps and ordered layers. A learned potential first relaxed any defects and roughness, and annealed or melted any cover that was laid at random, which may have ordered. All methods share those structures. Faces and their endings were chosen by their geometry, and not by their energies. drift_lost is 0 for a face that keeps every electron's velocity along it, and 1 for a diffuse one, and it passes 1 where electrons are turned back. One minus it is the specularity that gives a thick film the same resistivity under Fuchs' boundary condition on this crystal's own Fermi surface. That isn't the one that the free-electron formula would fit, nor the share that keeps its wavevector. The added resistivity times the thickness is for one such face on a film that is much thicker than the mean free path, and doesn't depend on that path. Both are means over the current's directions in the face, unless one is named. A point defect's cross-section is the rise in drift_lost over the flat bare face's, times the area for each defect. The atoms are frozen. Left out are roughness on scales beyond the cell, any conduction by surface states or by a covering layer itself, collisions while an electron lingers at the face, and a thin film's own quantised bands. This method missed its lab check. The main method differed from 14 measured rises in resistivity of thin single-crystal films, of 6 elemental metals, by a factor of 1.8 on average (all too low), with a guessed roughness or cover and the other face diffuse. In the one magnet it was over fourfold too low. It differed from 12 measured effects of covering or roughening a face by a factor of 2.0 on average, and on differences between one metal's covers did hardly better than predicting none. Nearly all of those measurements are from one laboratory. No compound has a firm check. Earlier calculations of scattering at faces missed too. For adsorbates in eight small cells, a cutoff of 570 eV, a thicker slab and a denser self-consistent mesh each moved drift_lost by at most 1.5%, four times the summed k-points by at most 3% (but one bare face's by 7%), and a deeper and finer relaxation by at most 6%. Cells 1.5 times as wide moved it by at most 3% for four rough faces and by +13% for an oxidised one, and raised four lone adsorbates' cross-sections by 0 to 23%. A smearing of 0.2 eV can itself change a face's reflections. Quantum wave packets, in tight-binding models fitted to DFT, were run on wide unrelaxed films 4 to 10 nm thick, with a lifetime of 15 fs. Their rise over the bulk's resistivity was the following multiple of this model's for the same finite film: 1.07 to 1.4 for rough Cu(111) and Cu(100), 1.4 to 1.6 for rough Rh(111), 1.6 to 2.4 for rough Mo(100), 0.8 to 0.9 for flat Cu(111), 1.2 to 1.3 for flat Rh(111), and 1.6 to 1.9 for flat Mo(100). On flat Cu(100) they gave a rise of 2 to 4%, where this model gives under 0.5%."], "members": [{"member": "Ru(0001)", "note": "A whole layer of the conductor is 2.13 Å thick.", "r²SCAN": 0.705, "PBEsol": 0.709, "LAK": 0.698}, {"member": "Ru(10-10), ending in Ru that lies 0.78 Å above the next layer", "note": "A whole layer of the conductor is 2.34 Å thick.", "r²SCAN": 0.849, "PBEsol": 0.847, "LAK": 0.848}, {"member": "Ru(11-20)", "note": "A whole layer of the conductor is 1.35 Å thick.", "r²SCAN": 0.784, "PBEsol": 0.775, "LAK": 0.785}], "agreement": {"margin": 0.02, "all methods": {"on_each_member's_sign": {"agree": 3, "disagree": 0}, "on_each_pair's_order": {"agree": 3, "disagree": 0}}, "PBEsol against r²SCAN": {"on_each_member's_sign": {"agree": 3, "disagree": 0}, "on_each_pair's_order": {"agree": 3, "disagree": 0}, "mean_difference": -0.00233, "mean_absolute_difference_as_percent_of_the_mean_size": 0.6, "mean_absolute_difference_in_changes_between_members_as_percent_of_their_mean_size": 9.0}, "LAK against r²SCAN": {"on_each_member's_sign": {"agree": 3, "disagree": 0}, "on_each_pair's_order": {"agree": 3, "disagree": 0}, "mean_difference": -0.00233, "mean_absolute_difference_as_percent_of_the_mean_size": 0.4, "mean_absolute_difference_in_changes_between_members_as_percent_of_their_mean_size": 5.6}}}, {"quantity": "one face's added resistivity times the film's thickness, in µΩ cm nm", "methods_and_checks": ["Plane-wave PAW DFT in the DFT code gave the probabilities with which the face reflects each Bloch state at the Fermi level of a half-infinite crystal into each other one. Boltzmann's equation then gave what that costs a current along the face, with the crystal's own band velocities and one mean free path for all states. Nothing is fitted. Structures were relaxed in r²SCAN (with rVV10 under a sheet), in cells about 1 nm wide, but for steps and ordered layers. A learned potential first relaxed any defects and roughness, and annealed or melted any cover that was laid at random, which may have ordered. All methods share those structures. Faces and their endings were chosen by their geometry, and not by their energies. drift_lost is 0 for a face that keeps every electron's velocity along it, and 1 for a diffuse one, and it passes 1 where electrons are turned back. One minus it is the specularity that gives a thick film the same resistivity under Fuchs' boundary condition on this crystal's own Fermi surface. That isn't the one that the free-electron formula would fit, nor the share that keeps its wavevector. The added resistivity times the thickness is for one such face on a film that is much thicker than the mean free path, and doesn't depend on that path. Both are means over the current's directions in the face, unless one is named. A point defect's cross-section is the rise in drift_lost over the flat bare face's, times the area for each defect. The atoms are frozen. Left out are roughness on scales beyond the cell, any conduction by surface states or by a covering layer itself, collisions while an electron lingers at the face, and a thin film's own quantised bands. This method missed its lab check. The main method differed from 14 measured rises in resistivity of thin single-crystal films, of 6 elemental metals, by a factor of 1.8 on average (all too low), with a guessed roughness or cover and the other face diffuse. In the one magnet it was over fourfold too low. It differed from 12 measured effects of covering or roughening a face by a factor of 2.0 on average, and on differences between one metal's covers did hardly better than predicting none. Nearly all of those measurements are from one laboratory. No compound has a firm check. Earlier calculations of scattering at faces missed too. For adsorbates in eight small cells, a cutoff of 570 eV, a thicker slab and a denser self-consistent mesh each moved drift_lost by at most 1.5%, four times the summed k-points by at most 3% (but one bare face's by 7%), and a deeper and finer relaxation by at most 6%. Cells 1.5 times as wide moved it by at most 3% for four rough faces and by +13% for an oxidised one, and raised four lone adsorbates' cross-sections by 0 to 23%. A smearing of 0.2 eV can itself change a face's reflections. Quantum wave packets, in tight-binding models fitted to DFT, were run on wide unrelaxed films 4 to 10 nm thick, with a lifetime of 15 fs. Their rise over the bulk's resistivity was the following multiple of this model's for the same finite film: 1.07 to 1.4 for rough Cu(111) and Cu(100), 1.4 to 1.6 for rough Rh(111), 1.6 to 2.4 for rough Mo(100), 0.8 to 0.9 for flat Cu(111), 1.2 to 1.3 for flat Rh(111), and 1.6 to 1.9 for flat Mo(100). On flat Cu(100) they gave a rise of 2 to 4%, where this model gives under 0.5%."], "members": [{"member": "Ru(0001)", "note": "A whole layer of the conductor is 2.13 Å thick.", "r²SCAN": 5.05, "PBEsol": 5.1, "LAK": 5.0}, {"member": "Ru(10-10), ending in Ru that lies 0.78 Å above the next layer", "note": "A whole layer of the conductor is 2.34 Å thick.", "r²SCAN": 5.74, "PBEsol": 5.74, "LAK": 5.74}, {"member": "Ru(11-20)", "note": "A whole layer of the conductor is 1.35 Å thick.", "r²SCAN": 6.04, "PBEsol": 5.99, "LAK": 6.03}], "agreement": {"margin": 0.3, "all methods": {"on_each_member's_sign": {"agree": 3, "disagree": 0}, "on_each_pair's_order": {"agree": 2, "disagree": 0, "too_close_to_tell": 1}}, "PBEsol against r²SCAN": {"on_each_member's_sign": {"agree": 3, "disagree": 0}, "on_each_pair's_order": {"agree": 2, "disagree": 0, "too_close_to_tell": 1}, "mean_difference": 0.0, "mean_absolute_difference_as_percent_of_the_mean_size": 0.6, "mean_absolute_difference_in_changes_between_members_as_percent_of_their_mean_size": 10.1}, "LAK against r²SCAN": {"on_each_member's_sign": {"agree": 3, "disagree": 0}, "on_each_pair's_order": {"agree": 2, "disagree": 0, "too_close_to_tell": 1}, "mean_difference": -0.02, "mean_absolute_difference_as_percent_of_the_mean_size": 0.4, "mean_absolute_difference_in_changes_between_members_as_percent_of_their_mean_size": 5.1}}}]}